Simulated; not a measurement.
{"formula": "CaGa2(SeO3)4", "space_group": "P-1", "property": "spin–orbit splittings at the band edges", "method": {"name": "r²SCAN with spin–orbit coupling", "program": "dft", "known_error": "In our tests on 11 semiconductors with no atom heavier than tellurium, r²SCAN's split-off energies were typically 5% under the measured ones (in Carrier and Wei, arXiv:cond-mat/0403409), while its gaps are usually too narrow, and its spin splittings have had only one test against measurement (Sakano et al., arXiv:1205.3005)."}, "notes": ["The bands, and so the gap, were made self-consistent with spin–orbit coupling, with no atom moved.", "The crystal has an inversion, which with time reversal keeps every level twofold, so no band's spins are split.", "Coordinates of k are in the reciprocal axes of the conventional cell.", "The remaining notes are on the crystal's structure and ground state.", "The gap in r²SCAN is typically 20 to 30% too narrow, by our tests."], "values": {"r²SCAN_gap_without_the_coupling_eV": 4.68, "r²SCAN_gap_with_the_coupling_eV": 4.68, "valence_top_at": "near k = (0.49, 0, −0.42)", "conduction_bottom_at": "near k = (0.25, 0.29, −0.42)", "valence_spin_splitting_meV": 0, "valence_spin_splitting_coefficient_α_eV_Å": 0, "conduction_spin_splitting_meV": 0, "conduction_spin_splitting_coefficient_α_eV_Å": 0}, "structure": {"cell": {"a": 5.108, "b": 6.839, "c": 14.503, "alpha": 85.51, "beta": 88.85, "gamma": 83.54}, "sites": [["Ca", "2i", 0.0748, 0.001, 0.2497], ["Ga", "1a", 0, 0, 0], ["Ga", "1b", 0, 0, 0.5], ["Ga", "2i", 0.4615, 0.4969, 0.2506], ["Se", "2i", 0.0379, 0.4459, 0.8798], ["Se", "2i", 0.0408, 0.5534, 0.6195], ["Se", "2i", 0.4593, 0.1897, 0.5898], ["Se", "2i", 0.4815, 0.1905, 0.0883], ["O", "2i", 0.0055, 0.2823, 0.972], ["O", "2i", 0.0783, 0.7132, 0.5264], ["O", "2i", 0.1041, 0.6597, 0.2084], ["O", "2i", 0.1825, 0.6582, 0.7082], ["O", "2i", 0.1968, 0.0573, 0.6106], ["O", "2i", 0.2145, 0.9339, 0.887], ["O", "2i", 0.2892, 0.4016, 0.3609], ["O", "2i", 0.2937, 0.0005, 0.4125], ["O", "2i", 0.3005, 0.9955, 0.0845], ["O", "2i", 0.3709, 0.4081, 0.8613], ["O", "2i", 0.3815, 0.2466, 0.1982], ["O", "2i", 0.4926, 0.7594, 0.2987]], "relaxed_in": "r²SCAN", "starting_structure": "a guess, made by putting other elements into another crystal's structure, and relaxing or resizing it with learned potentials"}, "ground_state": {"method": "r²SCAN", "program": "dft", "energy_above_hull_meV_per_atom": 0, "magnetic_order": "none"}, "notes_on_the_results": {"notes": ["Without the coupling, neither edge is a threefold level that lies clear of the other bands, so no split-off energy is given."]}, "run_times": {"this_property": ["r²SCAN+SOC single point with band energies (38 atoms, 24 k-points, with a search for the band edges over many further k-points): 46 s on 16 vCPUs (AMD EPYC)."]}}